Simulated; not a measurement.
{"formula": "Ca3Rh4Ge4", "space_group": "I-43m", "property": "plasma frequency and Fermi velocity", "method": {"name": "r²SCAN", "program": "The DFT code and BoltzTraP2 26.3.1", "known_error": "In our tests on 28 metals, its plasma frequencies missed the measured ones by 13% in the median and were mostly too high, most of all in the magnets Fe and FeSn, at 1.7 and 2.6 times the measured."}, "notes": ["BoltzTraP2 interpolated the bands from 104 irreducible k-points. The sums over the Fermi surface are at 300 K, without spin–orbit coupling. The plasma frequency is Drude's, unscreened. All electrons are taken to have one mean free path λ, which isn't calculated. Correlations that make electrons heavier are left out."], "structure": {"cell": {"a": 7.561}, "sites": [["Ca", "6b", 0, 0.5, 0.5], ["Rh", "8c", 0.1355, 0.1355, 0.1355], ["Ge", "8c", 0.3147, 0.3147, 0.3147]], "relaxed_in": "r²SCAN", "starting_structure": "a calculated one, made by putting other elements into a structure from the Materials Project or the Crystallography Open Database and relaxing it with the learned potential PET-OMat"}, "values": {"plasma_frequency_eV": 2.61, "rms_fermi_velocity_1e5_m_per_s": 3.57, "resistivity_times_mean_free_path_1e-16_ohm_m2": 27.7}, "ground_state": {"method": "r²SCAN", "program": "dft", "energy_above_hull_meV_per_atom": 19, "magnetic_order": "none"}, "notes_on_the_results": {"notes": ["On their own k-mesh, these sums have 0.40 states per eV and atom at the Fermi level."]}, "run_times": {"this_property": ["r²SCAN single point with band energies, 2 runs (11 atoms, 6×6×6 k-mesh): 19 s (bands at 20 k-points) and 27 s (bands at 47 k-points) on 4 vCPUs (AMD EPYC).", "r²SCAN single point with band energies, 3 runs (11 atoms, 6×6×6 k-mesh): from 17 s (bands at 104 k-points) to 38 s (bands at 320 k-points) on 16 vCPUs (AMD EPYC), summing to 91 s.", "BoltzTraP2, band interpolation and Boltzmann transport, 3 runs (11 atoms, 3 bands): from 2 s (47 irreducible k-points) to 3 s (20 irreducible k-points) on 4 vCPUs (AMD EPYC), summing to 7 s.", "Together these used 28 vCPU-minutes."]}}